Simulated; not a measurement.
{"formula": "Mg8AgAl2", "space_group": "Immm", "property": "optical response and colour of a metal", "method": {"name": "r²SCAN", "program": "dft", "known_error": "In our tests on 21 metals, its reflectance near 633 nm missed the measured one by 4 percentage points in the median, but by 19 to 28 in copper, TiN and AuAl₂, and in an earlier test by 38 in VN."}, "notes": ["The spectrum is that of independent particles, without local fields or spin–orbit coupling. The free electrons' damping isn't calculated, but taken as 0.1 eV. The transitions between bands are smeared by 0.1 eV, and their lifetimes, which would smooth peaks and dips, are left out.", "A reflectance is a flat surface's at normal incidence, and the colour is that of its mirror reflection in daylight. They and ε are means over polarisations. The film is free-standing and has that mean ε, and the sunlight is AM1.5G. The sphere is far smaller than the wavelength, and a value for a range is a mean over photon energy.", "The lowest plasmon is taken as the first energy at which ε₁ rises through zero with an ε₂ under 2, or under 5 if that zero is sharp. The strongest peak of energy loss can lie far higher. Over 8 eV ε₁ often grazes zero, so the plasmon can be many eV wide, and another zero could have counted. Its energy hasn't been tested against measurement."], "structure": {"cell": {"a": 4.781, "b": 6.763, "c": 14.131}, "sites": [["Mg", "4g", 0, 0.2656, 0], ["Mg", "4i", 0, 0, 0.1732], ["Mg", "8l", 0, 0.2325, 0.3544], ["Ag", "2b", 0, 0.5, 0.5], ["Al", "4j", 0.5, 0, 0.3185]], "relaxed_in": "r²SCAN", "starting_structure": "a calculated one from the Alexandria database"}, "values": {"unscreened_plasma_energy_of_free_electrons_eV": 5.47, "least_unscreened_plasma_energy_over_polarisations_eV": 5.12, "polarisation_of_plasmon_and_onset": "along a", "lowest_plasmon_eV": 11.6, "interband_onset_eV": null, "reflectance_percent": {"450 nm": 83, "550 nm": 80, "633 nm": 79, "650 nm": 79}, "permittivity_at_633_nm": {"ε1": -28, "ε2": 29}, "interband_ε2": {"0.5 eV": 90, "0.75 eV": 44, "1 eV": 35, "1.25 eV": 67, "1.5 eV": 53, "2 eV": 27, "3 eV": 6.6, "5 eV": 1.1}, "plasmonic_quality_−ε1/ε2_at_633_nm": 0.99, "colour_CIELAB": {"L*": 92, "a*": 0, "b*": -2, "C*": 2}, "sunlight_absorbed_by_an_opaque_piece_percent": 22, "daylight_through_a_10_nm_film_percent": 14, "width_of_hyperbolic_range_eV": 0.0, "absorption_of_a_small_sphere_in_water_um2_per_um3": {"400 to 700 nm": 6.9, "700 to 1350 nm": 2.5}, "mean_interband_ε2_from_800_to_2500_nm": 54}, "ground_state": {"method": "r²SCAN", "program": "dft", "energy_above_hull_meV_per_atom": 44, "magnetic_order": "none"}, "notes_on_the_results": {"notes": ["The free electrons' plasma energy is 5.47 eV (5.9 along a, 5.3 along b and 5.1 along c). The plasmon is given for light polarised along a, where the crystal conducts best. That polarisation's ε₁ first rises through zero at 1.20 eV, but with an ε₂ of 48 that is too damped to count as a plasmon. The lowest zero that is sharp, or has little loss, is the plasmon at 11.60 eV.", "Up to 8 eV, the mean ε₂ of the transitions between bands has a local peak of 67 at 1.3 eV. For light polarised along a, the ε₂ of the transitions between bands is already over 1 at 0.3 eV, the lowest energy that is looked at, so no onset is given. A clear window, in which it stays under 1 just above the plasmon, is looked for only where the plasmon lies under 5 eV.", "The absorption of a small sphere of it in water has no strong, clear peak between 0.5 and 5 eV, but rises to 209 μm² per μm³ by 5 eV. The sphere's plasmon needs ε₁ near −3.5 and a small ε₂.", "From 1.02 eV to 1.19 eV, ε₁ is negative for one polarisation and positive for another. But to count as hyperbolic it has to be larger in size than ε₂ in both, and no such range is 0.05 eV wide. Within that stretch it comes nearest at 1.07 eV, where ε is −7.6 + 37i along a, 8.7 + 47i along b and 8.9 + 46i along c."]}, "run_times": {"this_property": ["r²SCAN single point with independent-particle optics (11 atoms, 243 k-points, 121 bands, k·p interpolation between the k-points): 1.7 min on 4 vCPUs (AMD EPYC)."]}}